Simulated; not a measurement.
{"formula": "Ca3AlN3", "space_group": "Cmcm", "property": "relaxed structure and formation energy", "method": {"name": "r²SCAN", "program": "dft", "known_error": "On compounds other than oxides and halides in our tests, it missed measured formation enthalpies by 0.06 eV per atom and volumes by 1.6% on average. Its competing phases and elements may have used any of our builds. Put on one zero, their energies agreed within 0.13 meV per atom in nine of ten, but about one magnetic run in fifty ended in another state."}, "notes": ["A learned potential took the relaxation's first steps, and DFT finished it. No distortion of lower symmetry was looked for, except any that an order of spins or orbitals brings, so the crystal may be unstable against one.", "The hull is built from a list of measured and predicted phases of these elements, in the same method. Most of those were relaxed by a learned potential and then loosely by DFT, which in a few left the potential's cell as it was.", "A label such as Ca1 counts that element's sites, in the structure's order.", "The formation energy is relative to fcc Ca, fcc Al and N₂ molecules."], "caution": "Some of these results are doubtful; see the notes after them.", "values": {"formation_energy_eV_per_atom": -1.112, "energy_above_hull_meV_per_atom": 97, "cohesive_energy_eV_per_atom": 4.57, "band_gap_eV": 0.55, "gap_is_direct": false, "least_direct_gap_eV": 0.76, "density_g_per_cm3": 2.86, "volume_Å3_per_atom": 15.71, "magnetic_order": "none", "dimensions_of_bonding": 3, "is_polar": false, "nearest_neighbours_Å": {"Al–N": 1.83, "Ca–N": 2.32}, "neighbours": {"Ca1": "5 N (1 at 2.32, 2 at 2.51 and 2 at 2.60 Å) [CaN₅ square pyramid]", "Ca2": "5 N at 2.33 to 2.70 Å [distorted CaN₅ square pyramid]", "Al": "3 N (2 at 1.83 and 1 at 1.87 Å) [AlN₃ trigonal plane]", "N1": "1 Al at 1.87 Å and 5 Ca (1 at 2.32, 2 at 2.33 and 2 at 2.51 Å)", "N2": "1 Al at 1.83 Å and 5 Ca at 2.51 to 2.70 Å"}, "shortest_distances_of_other_pairs_Å": {"Ca–Al": 3.03, "Ca–Ca": 3.24}, "lowest_mixture_of_other_formulas": [{"formula": "Ca3Al2N4", "space_group": "P2_12_12_1", "share_of_atoms": 0.643, "formation_energy_eV_per_atom": -1.339, "structure_is_from": "the Materials Project"}, {"formula": "Ca3N2", "space_group": "Ia-3", "share_of_atoms": 0.357, "formation_energy_eV_per_atom": -0.953, "structure_is_from": "the Materials Project"}], "energy_above_that_mixture_meV_per_atom": 89}, "measured": ["Measured on Ca6Al2N6 (monoclinic, P21/c): density 2.993 g/cm³ (single crystal, calculated from X-ray cell)."], "structure": {"cell": {"a": 8.556, "b": 10.292, "c": 4.996}, "sites": [["Ca", "4c", 0, 0.1022, 0.25], ["Ca", "8g", 0.2278, 0.3829, 0.25], ["Al", "4c", 0, 0.6949, 0.25], ["N", "4c", 0, 0.8771, 0.25], ["N", "8g", 0.1981, 0.6278, 0.25]], "relaxed_in": "r²SCAN", "before_relaxation": {"source": "a calculated one from the Open Quantum Materials Database", "space_group": "Cmcm", "cell": {"a": 8.532, "b": 10.296, "c": 5.001}, "sites": [["Ca", "4c", 0, 0.1027, 0.25], ["Ca", "8g", 0.2266, 0.3831, 0.25], ["Al", "4c", 0, 0.6947, 0.25], ["N", "4c", 0, 0.8777, 0.25], ["N", "8g", 0.1997, 0.6272, 0.25]]}}, "notes_on_the_results": {"notes": ["With a gap as narrow as this crystal's, r²SCAN can put the wrong valley lowest, as it does in Ge.", "Through its 5 N, Ca1 shares edges with 8 Ca, and corners with 4 Ca (Ca–N–Ca 82 to 170°) and 5 Al. Through its 5 N, Ca2 shares edges with 7 Ca and 1 Al, and corners with 6 Ca (Ca–N–Ca 82 to 177°) and 3 Al. Through its 3 N, Al shares edges with 2 Ca, and corners with 11 Ca.", "The crystal lies 97 meV per atom above another structure of this formula, one from the Materials Project in space group P2_1/c. That structure has a formation energy of −1.209 eV per atom and 14.5 Å³ per atom, and is listed with 28 atoms in its primitive cell. On its own mesh of k-points, that structure's gap is 3.1 eV in r²SCAN. The Materials Project or the COD lists a sample in that space group.", "No moments survive from a start with parallel spins.", "The band gap is indirect, from the zone-boundary point k = (0, 1, 0) to Γ. The least direct gap lies at Γ. Here k is in the reciprocal axes of the conventional cell.", "At its size, the gap in r²SCAN is typically 20 to 40% too narrow, by our tests, and can be under half the real one."]}, "run_times": {"relaxation_and_ground_state": ["The learned potential PET-MAD, first guess at the structure, which DFT may not use (14 atoms): 13 s on 4 vCPUs (AMD EPYC).", "r²SCAN single point, 2 runs (14 atoms): 20 s (48 k-points, spin-polarised) and 22 s (192 k-points) on 4 vCPUs (Intel Xeon).", "r²SCAN relaxation (14 atoms, 90 k-points, 5 steps): 10 s on 16 vCPUs (Intel Xeon).", "r²SCAN single point with band energies (14 atoms, 120 k-points, bands at 97 k-points): 9 s on 16 vCPUs (Intel Xeon).", "r²SCAN single point with band energies (14 atoms, 120 k-points, bands at 8 k-points): 19 s on 4 vCPUs (Intel Xeon).", "Together these used 10 vCPU-minutes."]}}